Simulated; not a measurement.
{"formula": "BaMg2Sb2", "space_group": "I4/mmm", "property": "surface energy and band edges", "of": {"face": "(1 0 1)", "termination": "Sb, with Mg at 0.52 Å beneath it as cut"}, "method": {"name": "r²SCAN+rVV10 on a slab, with HSE06 for the band edges that are marked so", "program": "dft", "known_error": "In our tests on ten faces, ionisation energies were on average 0.4 eV off in HSE06 and 0.8 in r²SCAN, and up to 1.1 and 1.7 too low (MgO), and seven faces' affinities 0.3 and 0.4 eV off on average, and up to 0.9 and 1.2; the surface energy is untested."}, "notes": ["The slab is bare and stoichiometric. A learned potential (PET-OMat) chose its cut and starting positions, from which r²SCAN+rVV10 relaxed it, with its middle held. A reconstruction may have been missed.", "The values leave out spin–orbit coupling.", "The remaining notes are on the crystal's structure and ground state.", "Without spin–orbit coupling, a narrow gap in r²SCAN+rVV10 of a compound of Sb, Te, Hg or Tl can be too wide as well as too narrow."], "structure": {"cell": {"a": 4.55, "c": 14.722}, "sites": [["Ba", "2a", 0, 0, 0], ["Mg", "4d", 0, 0.5, 0.25], ["Sb", "4e", 0, 0, 0.3685]], "relaxed_in": "r²SCAN+rVV10", "starting_structure": "a calculated one from the Open Quantum Materials Database", "slab": {"atoms": 30, "thickness_A": 26.1, "surface_cell": {"a": 4.55, "b": 8.03, "gamma": 106.5}}}, "values": {"surface_energy_J_per_m2": 0.7, "ionisation_energy_eV": 4.74, "electron_affinity_eV": 4.06, "ionisation_energy_hse06_eV": 4.8, "electron_affinity_hse06_eV": 3.93, "gap_at_face_eV": 0.68, "tensile_surface_stress_averaged_over_directions_N_per_m": 0.2, "outer_atoms_move_out_from_slab_middle_A": {"Sb": 0.01}}, "ground_state": {"method": "r²SCAN+rVV10", "program": "dft", "energy_above_hull_meV_per_atom": 37, "magnetic_order": "none"}, "notes_on_the_results": {"notes": ["The cut breaks 11.4 Ba–Sb (3.75 Å) and 5.7 Mg–Sb (2.87 Å) bonds per nm², besides 5.7 Mg–Mg (3.22 Å) contacts, for the two new faces together.", "Another cut of this face gives 0.74 J/m².", "The remaining notes are on the crystal's structure and ground state.", "The crystal lies 37 meV per atom above another structure of this formula, a measured one (COD 7221202) in space group P-3m1."]}, "run_times": {"this_property": ["The learned potential PET-OMat, first guess at the structure, which DFT may not use (5 atoms): 10 s on 4 vCPUs (Intel Xeon).", "The learned potential PET-OMat, screening and relaxations of candidate slabs, 3 runs (at most 128 atoms): from 27 s (1 face) to 2.0 min (13 faces) on 16 vCPUs (Intel Xeon), summing to 3.4 min.", "r²SCAN+rVV10 relaxation in a fixed cell, 8 runs (cell with vacuum): from 15 s (25 atoms, 15 k-points, 4 steps) to 1.8 min (60 atoms, 9 k-points, 8 steps) on 16 vCPUs, summing to 5.5 min.", "r²SCAN+rVV10 single point, 7 runs: from 14 s (10 atoms, 5×5×5 k-mesh) to 47 s (25 atoms, 8 k-points, cell with vacuum) on 4 vCPUs (Intel Xeon), summing to 3.4 min.", "r²SCAN+rVV10 single point, 9 runs: from 10 s (10 atoms, 128 k-points) to 1.9 min (60 atoms, 16 k-points, cell with vacuum) on 16 vCPUs, summing to 5.3 min.", "r²SCAN+rVV10 single point with band energies, 4 runs (cell with vacuum): from 44 s (30 atoms, 28 k-points, bands at 29 k-points) to 91 s (60 atoms, 16 k-points, bands at 17 k-points) on 16 vCPUs, summing to 4.2 min.", "r²SCAN+rVV10 single point with band energies (5 atoms, 147 k-points, bands at 1 k-point): 10 s on 4 vCPUs (Intel Xeon).", "HSE06 single point with band energies (5 atoms, 147 k-points, bands at 5 k-points): 14 s on 16 vCPUs (AMD EPYC).", "HSE06 single point, 4 runs (cell with vacuum): from 39 s (20 atoms, 9 k-points) to 2.0 min (25 atoms, 8 k-points) on 16 vCPUs (Intel Xeon), summing to 5.5 min.", "Together these used 6.7 vCPU-hours.", "These runs were for 4 cuts of its faces together."]}}